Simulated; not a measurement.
{"formula": "Y3Mn2Sb3O14", "space_group": "R-3m", "property": "surface energy and band edges", "of": {"face": "(0 0 0 1)", "terminations": ["3 O, with MnSb3 at 0.34 Å beneath it as cut", "3 O, with O at 0.12 Å beneath it as cut"]}, "method": {"name": "r²SCAN+U (U = 1.7 eV on Mn) on a slab", "program": "dft"}, "notes": ["The cut breaks 6.3 Sb–O (1.94 Å), 6.3 Y–O (2.58 Å) and 2.1 Mn–O (2.05 Å) bonds per nm², for the two new faces together.", "The slab's two sides differ, so its energy and stress are their means, and any pair of numbers is in the order of the terminations.", "With a U, the d or f electrons at a face may have several states, and no other was sought.", "The slab is bare and stoichiometric. A learned potential (PET-OMat) chose its cut.", "The values leave out spin–orbit coupling.", "The remaining notes are on the crystal's structure and ground state.", "In our tests on oxides of divalent Mn or Ni, the gap in r²SCAN with a U was mostly too narrow, by up to 1.8 eV.", "r²SCAN+U can choose the wrong magnetic order, or give one to a crystal that really has none."], "caution": "Some of these results are doubtful; see the notes after them.", "structure": {"cell": {"a": 7.39, "c": 17.309}, "sites": [["Y", "9d", 0.5, 0, 0.5], ["Mn", "3a", 0, 0, 0], ["Mn", "3b", 0, 0, 0.5], ["Sb", "9e", 0.5, 0, 0], ["O", "6c", 0, 0, 0.1185], ["O", "18h", 0.1343, 0.8657, 0.6863], ["O", "18h", 0.1521, 0.8479, 0.4449]], "relaxed_in": "r²SCAN+U (U = 1.7 eV on Mn)", "starting_structure": "a calculated one from the Materials Project", "slab": {"atoms": 66, "thickness_A": 17.3, "surface_cell": {"a": 7.39, "b": 7.39, "gamma": 120.0}}}, "values": {"mean_surface_energy_J_per_m2": null, "ionisation_energy_eV": null, "electron_affinity_eV": null}, "ground_state": {"method": "r²SCAN+U", "program": "dft", "energy_above_hull_meV_per_atom": 0, "magnetic_order": "ferrimagnetic", "kind_of_order_is_decided_in_this_method": false}, "notes_on_the_results": {"notes": ["As cut, the slab has an electric field inside, from a polar cut or from charge that passes between its sides, and it wasn't relaxed. Another termination of this face needn't have one. Such a field tilts a slab's levels, and makes its energy depend on its thickness. So its figures are unreliable, and none is given as a value.", "The remaining notes are on the crystal's structure and ground state.", "The magnetic order is undecided, since the lowest states are too close to rank with confidence."], "on_the_method": {"known_error": "None applies, since it gives no value."}}, "run_times": {"this_property": ["The learned potential PET-OMat, first guess at the structure, which DFT may not use (22 atoms): 12 s on 4 vCPUs (Intel Xeon).", "The learned potential PET-OMat, screening and relaxations of candidate slabs, 5 runs: from 69 s (at most 96 atoms, 1 face) to 7.7 min (at most 96 atoms, 8 faces) on 16 vCPUs, summing to 18 min.", "r²SCAN+U single point, 30 runs (spin-polarised): from 21 s (22 atoms, 42 k-points) to 30 min (132 atoms, 40 k-points, cell with vacuum) on 16 vCPUs, summing to 3.7 h.", "r²SCAN+U single point (132 atoms, 40 k-points, spin-polarised, cell with vacuum): 17 min on 32 vCPUs (Intel Xeon).", "r²SCAN+U single point, 2 runs (22 atoms, spin-polarised): 47 s (45 k-points) and 62 s (42 k-points) on 4 vCPUs (Intel Xeon).", "r²SCAN+U relaxation in a fixed cell, 10 runs (spin-polarised, cell with vacuum): from 97 s (66 atoms, 6 k-points, 8 steps) to 27 min (110 atoms, 24 k-points, 11 steps) on 16 vCPUs, summing to 83 min.", "r²SCAN+U single point with band energies, 4 runs (spin-polarised, cell with vacuum): from 9.2 min (110 atoms, 12 k-points, bands at 14 k-points) to 32 min (132 atoms, 40 k-points, bands at 14 k-points) on 16 vCPUs (Intel Xeon), summing to 69 min.", "r²SCAN+U single point with band energies (22 atoms, 3×3×3 k-mesh, bands at 1 k-point, spin-polarised): 18 s on 4 vCPUs (Intel Xeon).", "HSE06 single point, 4 runs (spin-polarised): from 55 s (22 atoms, 3×3×3 k-mesh) to 29 min (88 atoms, 6 k-points, cell with vacuum) on 16 vCPUs (Intel Xeon), summing to 55 min.", "Together these used 129 vCPU-hours.", "These runs were for 7 cuts of its faces together."]}}